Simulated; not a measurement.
{"formula": "La16Ni8O33", "space_group": "I-4", "property": "Bader charges", "method": {"name": "r²SCAN+U (U = 2.4 eV on Ni), with Bader's analysis of the density", "program": "our DFT code", "known_error": "In our tests on over 100 crystals, our DFT code's and VASP's mean charges of an element differed by 0.01 e in the median, and by about 0.3 e at most, in perchlorates, where our DFT code's match a calculation with all the electrons."}, "notes": ["Sites are numbered by element in the order of the structure's list, and are given only where an element's atoms differ by 0.05 e or more.", "A Bader charge is not an oxidation state: in a salt it's usually smaller, and in an alloy it also counts how the atoms share the space.", "Our own script averages the atoms' charges, and gives any maximum of the density on a bond between two like atoms of a non-metal or metalloid to those atoms.", "Electrons between the atoms, as in an electride, count as an atom's unless the density has a maximum there.", "The remaining notes are on the crystal's structure and ground state.", "r²SCAN+U can choose the wrong magnetic order, or give one to a crystal that really has none."], "caution": "The crystal's structure or ground state is in some doubt; see the notes after the results.", "values": {"mean_charges_e": {"La": 2.1, "Ni": 1.32, "O": -1.34}, "charges_of_unlike_sites_e": {"O1": -1.31, "O2": -1.31, "O3": -1.31, "O4": -1.3, "O5": -1.3, "O6": -1.35, "O7": -1.38, "O8": -1.38, "O9": -1.38, "O10": -1.31, "O11": -1.31}, "mean_basin_volumes_Å3": {"La": 18.0, "Ni": 8.0, "O": 12.5}}, "structure": {"cell": {"a": 7.789, "c": 25.208}, "sites": [["La", "8g", 0.0022, 0.2552, 0.4446], ["La", "8g", 0.0096, 0.2442, 0.3057], ["La", "8g", 0.0066, 0.2509, 0.8067], ["La", "8g", 0.0139, 0.7554, 0.947], ["Ni", "8g", 0.0007, 0.747, 0.1255], ["Ni", "8g", 0.0018, 0.2507, 0.6236], ["O", "2a", 0, 0, 0], ["O", "4e", 0, 0, 0.1206], ["O", "4e", 0, 0, 0.3719], ["O", "4f", 0, 0.5, 0.1373], ["O", "4f", 0, 0.5, 0.6261], ["O", "8g", 0.0201, 0.3071, 0.0412], ["O", "8g", 0.0345, 0.2452, 0.538], ["O", "8g", 0.0306, 0.7467, 0.7135], ["O", "8g", 0.0313, 0.7651, 0.214], ["O", "8g", 0.2453, 0.2516, 0.8818], ["O", "8g", 0.2496, 0.25, 0.1328]], "relaxed_in": "r²SCAN+U (U = 2.4 eV on Ni)", "starting_structure": "a calculated one from the Materials Project"}, "ground_state": {"method": "r²SCAN+U", "program": "our DFT code", "energy_above_hull_meV_per_atom": 15, "magnetic_order": "ferromagnetic", "kind_of_order_is_decided_in_this_method": false}, "notes_on_the_results": {"notes": ["The remaining notes are on the crystal's structure and ground state.", "The magnetic order is undecided, since the lowest states are too close to rank with confidence.", "The ground state's Fermi level lies about 1.2 eV below a gap of about 1.0 eV, with 2 holes between them for every 57 atoms.", "The crystal comes out as a metal with its U, which suits insulators: a U favours moments, and an order of charges or orbitals that would open a gap can be missed."]}, "run_times": {"this_property": ["Our DFT code, r²SCAN+U single point with Bader charges (57 atoms, 147 k-points, spin-polarised): 9.7 min on 16 vCPUs (AMD EPYC)."]}}